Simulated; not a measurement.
{"film": "amorphous InGaZnO₄ (cooled at 3 K/ps)", "defect": "one added H", "method": "Plane-wave PAW DFT in VASP 6.6.1, with the potentials In_d, Ga_d_GW, Zn, O and H, at 450 eV, in a periodic amorphous cell of about 72 metal atoms, made self-consistent at the one k-point (¼, ¼, ¼). Each run begins with a rough one in PBEsol, which in a charged cell gives a BRMIX warning, as it starts from neutral atoms. Every run is a single point at a structure that r²SCAN relaxed in our DFT code, in a cell that a learned potential had quenched. A defect's structure is a minimum from a search about one site. It needn't be the lowest there, nor its charge the stable one. The cell has one defect for about 100 O, and a uniform background cancels any charge. Its O are matched to the perfect film's by the least movement, which also names any vacant site, and a distance from the defect is from the nearest of that site and its H. r²SCAN and LAK are meta-GGAs, and HSE06 is a screened hybrid. A quadrupole coupling, as NMR sees it, is C_Q = eQV_zz/h, where V_zz is the largest principal value in size of the electric field gradient at the nucleus, with the atoms at rest and no spin. η is that tensor's asymmetry, from 0 to 1, and near 1 the sign of C_Q means little. Q is 2.85783 for ²H, −25.58 for ¹⁷O, 772 for ¹¹⁵In, 107 for ⁷¹Ga and 122 for ⁶⁷Zn, in mb (Pyykkö, Mol. Phys. 116, 1328, 2018), the last good to 8%. The cores are frozen, so their polarisation is left out. The atoms described are any H, any hydroxyl's O, the nearest metal to any H on metal and, where electrons are trapped, the nearby metal or pair of metals whose spheres gain most s electrons in r²SCAN. Beside an H, those must also match the metals that hold the electrons in our DFT code. If that leaves no O or no metal, the most changed one is added, which is that within 4 Å whose 1s level the defect moves most, up or down. In, Ga and Zn count as bonded to O within 2.65, 2.35 and 2.5 Å, and to H within 2.45, 2.2 and 2.25, and H to O within 1.3.", "film's_making": "The film is modelled by 8 cubic, periodic and stoichiometric cells of 168 atoms, with no surface and no hydrogen of their own. A learned potential cooled each from a melt, at 3 K/ps from 1,900 to 700 K, at no pressure. r²SCAN relaxed the cells to zero pressure, though a cube keeps a shear stress of about 1 GPa, and aged them: it put a vacancy (neutral, and +2) or a proton at each O, or a hydride beside each metal atom, relaxed, undid that and relaxed again, and kept any form that was over 0.04 eV lower with no O–O or metal–metal bond. A wider search can still find lower ones. A sputtered or ALD film isn't made so, and its structure may differ.", "known_errors": "Against PySCF's r²SCAN with all electrons in 11 small molecules, the gradients at In, Ga and Zn were on average 10 to 12% too small with the usual potentials, and 2 to 4% with semicore ones, which free the next s and p shells. With either they were about 4% too small at O, and 3% too large at H. In four cells of amorphous InGaZnO₄, semicore potentials raised In's by 10%, Ga's by 9% and Zn's by 4%. No value here is corrected for that. In five defects' cells with the usual potentials, a cutoff of 600 eV or four k-points moved an element's in r²SCAN by under 1% on average. No larger cell was tried, and no second code has repeated a film.", "lab_check": "Against seven measured couplings of Zn, Ga and O in crystalline oxides and hydroxides, r²SCAN's median miss was 20%, which misses our bar of 15%, LAK's 20% and HSE06's 18%. r²SCAN's were 20 to 26% too small at three Ga, 43% at the one Zn, and up to 17% too large at three O. With semicore potentials, which we tried afterwards, its median miss was 18%. We found none at In or H, or in a film.", "series": "Quadrupole couplings: added H atoms in amorphous InGaZnO₄ (cooled at 3 K/ps)", "cell": {"name": "cell 8, site 166", "atoms_with_no_defect": "In24 Ga24 Zn24 O96", "side_Å": 12.8, "film's_density_g/cm³": 5.88}, "charge": "−1", "hydrogen_is": "a hydroxyl", "atoms_within_4_Å_of_the_defect_or_described_below,_by_their_numbers_in_this_cell,_xyz_in_Å": "H 168: 0.00 0.00 0.00; O 153: 0.34 -0.92 -0.02; O 166: -0.55 1.64 -0.40; Ga 34: 2.04 -0.73 1.01; O 127: 1.50 0.86 1.77; In 12: -2.29 0.67 -0.81; In 6: -0.95 -2.60 0.43; O 137: -2.66 -1.35 -0.17; In 16: 0.93 2.53 -1.70; O 146: -1.69 -0.48 -2.69; Zn 50: -0.19 -1.69 -2.80; O 151: 3.05 -1.21 -0.56; Ga 27: 0.19 1.25 3.08; O 139: -1.49 0.62 3.03; O 165: 2.69 2.15 -0.30; O 98: 1.71 -2.20 2.09; Ga 37: 1.80 2.72 1.30; Zn 67: 2.64 -0.44 -2.29; In 8: -1.29 3.30 1.00; O 80: -1.22 -3.10 -1.81; O 77: 0.79 -3.81 -0.25; O 130: 0.75 3.85 0.10; O 107: 1.68 -2.09 -2.88; O 88: 0.26 3.01 2.53; O 113: 2.14 1.32 -3.05; O 136: -1.61 -2.53 2.58", "about_this_form": ["In r²SCAN this form's highest filled level lies over the conduction edge or within 0.3 eV of it, so in a larger cell the band may take its electrons.", "Its H is bonded as at charge +1, and metals nearby trap the two further electrons. Except in Ga-rich films with no In, such forms nearly always lie over their site's form at +1 in HSE06, even with the Fermi level at the conduction edge.", "The film doesn't go back once this defect is undone, so its changes include a lasting rearrangement."], "nuclei": [{"nucleus": "²H of atom 168", "is": "a hydroxyl's H", "neighbours_(and_how_many_O_each_metal_has)": "nearest O at 0.987 and 1.77 Å; its O has Ga at 2.00 Å (5 O), In at 2.17 Å (6 O)", "C_Q_MHz": {"r²SCAN": 0.225, "LAK": 0.223, "HSE06": 0.225}, "η": {"r²SCAN": 0.11, "LAK": 0.11, "HSE06": 0.11}}, {"nucleus": "¹⁷O of atom 153", "is": "a hydroxyl's O", "neighbours_(and_how_many_O_each_metal_has)": "Ga at 2.00 Å (5 O), In at 2.17 Å (6 O); H at 0.987 Å", "from_the_defect_Å": 0.99, "in_the_perfect_film": "Ga at 1.85 Å (4 O), In at 2.12 Å (6 O), Zn at 2.13 Å (4 O), In at 2.52 Å (6 O)", "moved_from_there_Å": 0.43, "in_the_perfect_film_in_r²SCAN": {"C_Q_MHz": 3.21, "η": 0.33}, "C_Q_MHz": {"r²SCAN": 5.06, "LAK": -5.18, "HSE06": 5.21}, "η": {"r²SCAN": 0.97, "LAK": 0.91, "HSE06": 0.93}}, {"nucleus": "¹¹⁵In of atom 8", "is": "a metal with a share of the trapped electrons", "neighbours": "O at 2.18, 2.19, 2.30, 2.30 and 2.32 Å; nearest metal Ga at 3.15 Å", "from_the_defect_Å": 3.68, "in_the_perfect_film": "O at 2.14, 2.15, 2.15, 2.18, 2.25 and 2.29 Å; nearest metal Ga at 3.10 Å", "moved_from_there_Å": 0.14, "s_electrons_gained_in_r²SCAN": 0.13, "in_the_perfect_film_in_r²SCAN": {"C_Q_MHz": 135, "η": 0.51}, "C_Q_MHz": {"r²SCAN": 111, "LAK": 103, "HSE06": 112}, "η": {"r²SCAN": 0.15, "LAK": 0.25, "HSE06": 0.25}}], "other_atoms_within_4_Å": {"columns": "the atom (and its neighbours), its distance from the defect in Å, C_Q in MHz in the perfect film in r²SCAN, the same here in r²SCAN, LAK and HSE06, and η here in r²SCAN", "rows": ["O 166 (In3) 1.77 4.74 4.30 3.96 4.46 0.96", "Ga 34 (5 O, was 4 O) 2.39 13.2 -11.2 -11.5 -11.7 0.80", "O 127 (Ga3) 2.48 5.49 5.61 5.32 5.78 0.36", "In 12 (5 O, was 6 O) 2.52 -365 -206 -205 -220 0.77", "In 6 (6 O) 2.81 -267 174 173 184 0.81", "O 137 (In3Ga) 2.99 2.31 1.14 1.07 -1.17 0.92", "In 16 (6 O) 3.19 121 -125 -123 -131 0.91", "O 146 (In2GaZn) 3.22 2.30 1.97 1.84 2.07 0.93", "Zn 50 (4 O) 3.28 -26.8 -26.5 -26.8 -28.0 0.46", "O 151 (InGa2Zn) 3.33 -2.02 -1.43 -1.37 -1.50 0.62", "Ga 27 (4 O) 3.33 -20.2 -19.5 -19.8 -20.7 0.86", "O 139 (InGaZn) 3.44 -4.71 4.79 -4.43 4.98 0.94", "O 165 (InGa2) 3.46 4.98 4.92 4.55 5.15 0.67", "O 98 (InGaZn2) 3.49 2.76 -2.96 -2.80 -3.11 0.96", "Ga 37 (5 O) 3.51 -12.1 -8.8 -8.8 -9.3 0.28", "Zn 67 (4 O) 3.53 -16.7 -18.6 -18.9 -19.5 0.45", "O 80 (In2GaZn) 3.79 -3.83 -3.47 -3.25 -3.62 0.57", "O 77 (In3Ga) 3.90 3.19 2.79 2.60 2.94 0.41", "O 130 (In2Ga2) 3.92 -2.12 2.09 1.99 -2.16 0.99", "O 107 (In2Zn2) 3.93 -1.79 2.00 1.89 2.07 0.62", "O 88 (InGa2) 3.94 2.46 2.04 1.81 2.09 0.09", "O 113 (In2Zn2) 3.95 1.10 1.23 1.14 1.27 0.60", "O 136 (In3Zn) 3.96 4.91 4.82 4.58 5.03 0.52"]}, "run_times": ["r²SCAN ground state, with core levels and field gradients, in VASP, 2 runs (168 to 169 atoms): 725 to 799 s each on 16 vCPUs (AMD EPYC).", "LAK ground state, with core levels and field gradients, in VASP (169 atoms): 981 s on 16 vCPUs (AMD EPYC).", "HSE06 ground state, with core levels and field gradients, in VASP (169 atoms): 2,227 s on 16 vCPUs (AMD EPYC)."]}